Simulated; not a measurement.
{"formula": "ThAs", "space_group": "Pm-3m", "property": "orbital make-up of the electronic states", "method": {"name": "r²SCAN, with Löwdin's projections of the states", "program": "our DFT code", "known_error": "In our tests on 61 crystals, our DFT code and VASP agreed within 0.05 eV on a centre and 1 point on a share nine times in ten, but another choice of orbitals often changes a share by 10 to 60% of itself, and typically moves a centre by 0.1 eV, or by 0.3 for an early metal's d and 0.7 for a metal's p."}, "notes": ["Our DFT code projects the states on free atoms' orbitals, made orthogonal by Löwdin's method, and our own script averages over energy, so counts and shares are approximate.", "A shell's centre is the mean energy of the middle 80% of its filled states, over all its element's atoms, and its marks are the means around their 10% and 90% points. Its count includes its share of the bonds, so a formally empty shell has one too.", "Energies are from the Fermi level, and states are counted down to −12 eV, or −17 for Th 6d, As 4s and As 4p. A shell may have gaps between its marks, so its centre is a mean and needn't be a level. Weight in a distant band can pull a mark far out, and the centre too.", "Densities of states are of both spins, and are converged to about 5%, except beside narrow peaks and in dips. Those at the Fermi level are averaged over about 0.1 eV, so beside a steep edge they take in its tail.", "The rest of the states lies in shells that aren't named, such as most elements' outer s, or in no orbital, as between the atoms. Most metals' empty p shells aren't projected on, so their neighbours' counts and shares take in part of that weight.", "The d shell of Th is wide enough to take in part of the neighbours' states, so its weight in the filled states and at the Fermi level can be too high.", "The f shell of Th is empty in the free atom, so its count is mixed in from other states, and its weight in the filled states and at the Fermi level depends much on the projection.", "These states are calculated without spin–orbit coupling, which would split Th 5f and Th 6d.", "The remaining notes are on the crystal's structure and ground state.", "A real form can lie above another if it is made at high pressure or temperature. DFT can also misrank two forms, as r²SCAN puts rutile above anatase, and hcp Co above bcc."], "caution": "The crystal's structure or ground state is in some doubt; see the notes after the results.", "structure": {"cell": {"a": 3.658}, "sites": [["Th", "1a", 0, 0, 0], ["As", "1b", 0.5, 0.5, 0.5]], "relaxed_in": "r²SCAN", "starting_structure": "a calculated one from the Materials Project"}, "values": {"filled_shells": {"Th 6d": {"electrons_per_atom": 2.7, "centre_eV": null, "lower_mark_eV": null, "upper_mark_eV": -0.3}, "Th 5f": {"electrons_per_atom": 0.5, "centre_eV": -1.93, "lower_mark_eV": -5.1, "upper_mark_eV": -0.4}, "As 4s": {"electrons_per_atom": 1.5, "centre_eV": -10.69, "lower_mark_eV": -11.1, "upper_mark_eV": -9.0}, "As 4p": {"electrons_per_atom": 3.6, "centre_eV": -2.75, "lower_mark_eV": -4.4, "upper_mark_eV": -1.2}}, "states_at_the_fermi_level_per_eV_per_atom": 0.51, "mean_states_per_eV_per_atom_in_ranges_from_the_fermi_level": {"−1.5 to 0 eV": 0.69, "−0.3 to 0 eV": 0.56, "0 to 0.3 eV": 0.54, "0 to 1.5 eV": 0.87}, "shares_at_the_fermi_level_percent": {"Th 6d": 72, "Th 5f": 15, "As 4p": 7, "the rest": 5}, "states_at_the_fermi_level_per_eV_per_atom_of_its_element": {"Th 6d": 0.73, "Th 5f": 0.16, "As 4s": 0.001, "As 4p": 0.076}}, "ground_state": {"method": "r²SCAN", "program": "our DFT code", "energy_above_hull_meV_per_atom": 354, "magnetic_order": "ferromagnetic"}, "notes_on_the_results": {"notes": ["Part of Th 6d lies far down, among the s bands, which pull its lower mark down to −8.5 eV, and can pull its centre too, which comes out at −2.72 eV, so neither is given as a value.", "Within 1.5 eV of the Fermi level the density of states, per eV and atom and averaged over about 0.1 eV, is highest (2.18) at the upper end of that range. Within 1.5 eV of the Fermi level it is lowest (0.40) at −0.70 eV.", "The remaining notes are on the crystal's structure and ground state.", "The crystal lies 354 meV per atom above another structure of this formula, a measured one (COD 9008741) in space group Fm-3m.", "DFT often gives a metal weak moments that the real one lacks, so this one's may not be real."]}, "run_times": {"this_property": ["Our DFT code, r²SCAN single point with density of states, 3 runs (2 atoms, 18×18×18 k-mesh for the density of states, spin-polarised): from 14 s (10×10×10 k-mesh) to 28 s (15×15×15 k-mesh) on 4 vCPUs, summing to 57 s."]}}